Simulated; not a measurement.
{"formula": "CdS", "space_group": "F-43m", "property": "phonon-limited carrier mobility", "of": {"carriers": "electrons"}, "method": {"name": "Iterated Boltzmann equation with all phonons and electron–phonon matrix elements in PBEsol at the structure given, dipoles and quadrupoles included, on bands that our own script fitted to HSE06's, without spin–orbit coupling", "program": "ABINIT 10.8.3, and our DFT code for HSE06's bands", "known_error": "It leaves out defects, dopants and two-phonon scattering, and in our tests on ten mobilities it gave 0.7 to 3.2 times the measured value, and typically 1.7 times."}, "notes": ["The remaining notes are on the crystal's structure and ground state.", "The gap in r²SCAN is typically 20 to 30% too narrow, by our tests."], "caution": "Some of these results are doubtful; see the notes after them.", "structure": {"cell": {"a": 5.878}, "sites": [["Cd", "4a", 0, 0, 0], ["S", "4c", 0.25, 0.25, 0.25]], "relaxed_in": "r²SCAN", "starting_structure": "a measured one from the Crystallography Open Database"}, "values": {"drift_mobility_300K_cm2_per_V_s": 470, "weighted_mobility_300K_cm2_per_V_s": 33, "diffusion_coefficient_300K_cm2_per_s": 12, "momentum_relaxation_time_300K_fs": 48, "acoustic_branches_share_of_resistance_to_nearest_5_percent": 0, "conductivity_mass_300K_in_electron_masses": 0.18, "density_of_states_mass_of_all_valleys_300K_in_electron_masses": 0.17, "effective_density_of_states_300K_1e19_per_cm3": 0.18, "modelled_seebeck_coefficient_at_1e18_per_cm3_300K_microvolt_per_K": -230, "modelled_highest_power_factor_300K_microwatt_per_cm_K2": 4.0, "electronic_permittivity": 5.3, "static_permittivity": 9.2, "highest_phonon_energy_meV": 36}, "ground_state": {"method": "r²SCAN", "program": "our DFT code", "energy_above_hull_meV_per_atom": 0, "magnetic_order": "none"}, "notes_on_the_results": {"notes": ["The electrons lie in one valley at Γ.", "The permittivities are PBEsol's, with its gap widened by 1.15 eV, as much as HSE06 widens it between PBEsol's edges. 1/ε∞ − 1/ε₀, together with the polar phonons' energy, sets how strongly those of long wavelength scatter. At shorter wavelengths the scattering keeps more of PBEsol's own screening.", "The Seebeck coefficient and the power factor are from a model with these carriers alone, in which the conductivity is a power of the energy, fitted to the Boltzmann equation's solution. The power factor is the highest within the doping that the model covers, at about 2 × 10¹⁸ per cm³. The model leaves out scattering by dopants, screening by their carriers, and phonon drag. In our tests on 19 samples of seven crystals, within the doping that it covers, it gave 0.3 to 1.4 times the measured Seebeck coefficients, and typically 0.8 times. It gave 1.2 to 6 times four measured power factors.", "With PBEsol's own bands (conductivity mass 0.12 mₑ) and electronic permittivity (6.5), the mobility would be about 2.2 times as high. With a third as many wavevectors for the carriers, the mobility is 3% higher.", "PBEsol's direct gap at the edge is only 0.96 eV, so it mixes the valence and conduction states too much, which tends to make the mobility too high."]}, "run_times": {"this_property": ["ABINIT, PBEsol search for band valleys with its ground state (2 atoms): 39 s on 32 vCPUs (AMD EPYC).", "ABINIT, PBEsol DFPT electron–phonon coupling with its ground state and iterative Boltzmann mobilities (2 atoms, 4×4×4 q-mesh, k-meshes up to 118×118×118 near the band edge): 14 min on 32 vCPUs (AMD EPYC)."]}}